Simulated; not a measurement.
{"formula": "CsCeMnSe3", "space_group": "Cmcm", "property": "magnetic ground state among collinear orders", "method": {"name": "r²SCAN+rVV10", "program": "dft", "known_error": "On compounds of Ce, Yb and the actinides in our tests, it told rightly whether a magnet has a net moment or is an antiferromagnet in 29 of 41, and gave moments to 30 of 43 that have no magnetic order. Its competing phases and elements may have used any of our builds. Put on one zero, their energies agreed within 0.13 meV per atom in nine of ten, but about one magnetic run in fifty ended in another state."}, "notes": ["The moments are spins alone, and a site's is that within a sphere whose radius is about 0.4 of its atom's shortest bond.", "r²SCAN leaves the 4f electron of trivalent Ce at the Fermi level, which can make an insulator a metal. A partly filled 4f shell has several states in r²SCAN, and a calculation can end in one that is up to 0.1 eV per atom above the lowest.", "The moment on Ce is the spin alone, without the orbital moment, which opposes the spin and is usually larger."], "caution": "Some of these results are doubtful; see the notes after them.", "structure": {"cell": {"a": 4.327, "b": 15.618, "c": 11.451}, "sites": [["Cs", "4c", 0, 0.2604, 0.25], ["Ce", "4a", 0, 0, 0], ["Mn", "4c", 0, 0.5396, 0.25], ["Se", "4c", 0, 0.9478, 0.25], ["Se", "8f", 0, 0.3778, 0.5639]], "relaxed_in": "r²SCAN+rVV10", "starting_structure": "a calculated one from the Open Quantum Materials Database"}, "values": {"magnetic_order": "antiferromagnetic", "kind_of_order_is_decided_in_this_method": true, "net_moment_μB_per_formula_unit": 0.0, "site_moments_μB": {"Ce": [1.01, -1.01], "Mn": [4.17, -4.17]}, "list_of_orders": [{"order": "the ground state's order (spins opposed in all of the Mn–Mn pairs at 4.35 Å, none at 5.87 Å, all of the Ce–Ce pairs at 5.73 Å and half of the Ce–Mn pairs at 7.73 Å)", "energy_meV_per_magnetic_atom": -17.4}, {"order": "spins opposed in all of the Mn–Mn pairs at 4.35 Å, all at 5.87 Å, none of the Ce–Ce pairs at 5.73 Å and none of the Ce–Mn pairs at 7.73 Å", "energy_meV_per_magnetic_atom": -15.0}, {"order": "spins opposed in all of the Mn–Mn pairs at 4.35 Å, all at 5.87 Å, none of the Ce–Ce pairs at 5.73 Å and all of the Ce–Mn pairs at 7.73 Å", "energy_meV_per_magnetic_atom": -14.9}, {"order": "parallel spins", "energy_meV_per_magnetic_atom": 0}, {"order": "Ce opposed to Mn (spins opposed in none of the Mn–Mn pairs at 4.35 Å, none at 5.87 Å, none of the Ce–Ce pairs at 5.73 Å and all of the Ce–Mn pairs at 7.73 Å)", "energy_meV_per_magnetic_atom": 8.1}]}, "ground_state": {"method": "r²SCAN+rVV10", "program": "dft", "energy_above_hull_meV_per_atom": 6}, "notes_on_the_results": {"notes": ["By their coarse meshes of k-points, the list's energies can be several meV off.", "Mn spins are opposed in all of the Mn–Mn pairs at 4.33 Å and in none at 5.86 Å. Ce spins are opposed in all of the Ce–Ce pairs at 4.33 Å and in all at 5.73 Å.", "This is the lowest state found from ten collinear starts. The list's distances and energies, per Ce or Mn atom, are from rougher runs with fewer k-points, on the structure relaxed from parallel spins. With the two compared states relaxed and with the full k-points, this state lies 17.7 meV per Ce or Mn atom below parallel spins. The list leaves out further states, from −5.2 up.", "Beside the open 4f shell of trivalent Ce, the gap in r²SCAN+rVV10 usually opens at the 4f levels, and one of this size was typically a third of HSE06's in our tests."]}}